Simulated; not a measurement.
{"film": "amorphous In–Ga oxide (In:Ga = 1:5)", "defect": "two H in an oxygen vacancy", "method": "Plane-wave PAW DFT in VASP 6.6.1, with the potentials In_d, Ga_d_GW, Zn, O and H, at 450 eV, in a periodic amorphous cell of about 72 metal atoms, made self-consistent at the one k-point (¼, ¼, ¼). Each run begins with a rough one in PBEsol, which in a charged cell gives a BRMIX warning, as it starts from neutral atoms. Every run is a single point at a structure that r²SCAN relaxed in our DFT code, in a cell that a learned potential had quenched. A defect's structure is a minimum from a search about one site. It needn't be the lowest there, nor its charge the stable one. The cell has one defect for about 100 O, and a uniform background cancels any charge. Its O are matched to the perfect film's by the least movement, which also names any vacant site, and a distance from the defect is from the nearest of that site and its H. r²SCAN and LAK are meta-GGAs, and HSE06 is a screened hybrid. A shift is a core electron's binding energy, as XPS sees it, less its element's mean in the perfect cell. An initial-state shift has no hole, and is that of the depth of r²SCAN's 1s level, for the metals too. A shift with the hole comes from the cost in total energy of taking an electron from one atom's O 1s, In 3d, Ga 2p or Zn 2p shell and out of the cell, while the valence electrons relax, without spin, and the atoms and the other core electrons are held. That cost less the 1s level's depth is set against its mean over eight O, or two atoms of that metal, drawn at random from the perfect cell, and the difference is added to the initial-state shift. A defect's cell is aligned with the perfect one on the levels of the half of the atoms that lie furthest from the defect. The atoms described are any hydroxyl's O, the nearest metal to any H on metal and, where electrons are trapped, the nearby metal or pair of metals whose spheres gain most s electrons in r²SCAN. Beside an H, those must also match the metals that hold the electrons in our DFT code. If that leaves no O or no metal, the most changed one is added, which is that within 4 Å whose 1s level the defect moves most, up or down. In, Ga and Zn count as bonded to O within 2.65, 2.35 and 2.5 Å, and to H within 2.45, 2.2 and 2.25, and H to O within 1.3.", "film's_making": "The film is modelled by 8 cubic, periodic and stoichiometric cells of 180 atoms, with no surface and no hydrogen of their own. A learned potential cooled each from a melt, at 10 K/ps from 1,900 to 700 K, at no pressure. r²SCAN relaxed the cells to zero pressure, though a cube keeps a shear stress of about 1 GPa, and aged them: it put a vacancy (neutral, and +2) or a proton at each O, or a hydride beside each metal atom, relaxed, undid that and relaxed again, and kept any form that was over 0.04 eV lower with no O–O or metal–metal bond. A wider search can still find lower ones. A sputtered or ALD film isn't made so, and its structure may differ.", "known_errors": "An initial-state shift can have the wrong sign beside a defect: in our first 450 or so defects, r²SCAN's hole added 0.4 to 1.0 eV at a hydroxyl, and took 0.3 to 1.0 eV from a metal with trapped electrons, 0.2 ± 0.1 from a hydride's metal and 0.1 ± 0.2 from an O beside a vacancy. Beside a charged defect that was alone, with no free carriers, the shifts would be roughly 0.2 eV higher for each positive charge and lower for each negative one, which can be 100% of them, and that isn't added. The few drawn atoms leave the zero of the shifts with a hole unsure by about 0.04 eV, or 8% of a shift of 0.5 eV. In five defects' cells, a cutoff of 600 eV or four k-points moved r²SCAN's shifts by at most 0.01 eV, or 2% of their mean size. Between gases, such shifts were within about 5% of those of PySCF with all electrons, though each metal had only two or three gases. No larger cell was tried, and no second code has repeated a film.", "lab_check": "Against hydroxyls' measured O 1s shifts in eight crystalline hydroxides and oxyhydroxides, r²SCAN's were 14% (0.16 eV) off on average, mostly too small, which passes our bar of 25%. LAK's and HSE06's were 12% off. In amorphous InGaZnO₄, ZnGa₂O₄ and ZnAl₂O₄, seven separations of O 1s from a metal's line, less the same in that metal's own oxide, were 92% (0.23 eV) off in r²SCAN, which misses that bar, though the sources themselves scatter by 0.1 to 0.3 eV. The shifts of metal–metal bonds in GaSe and InSe had the right sign and were 33% too small, but are too few for a test. No shift at a vacancy or a hydride was checked.", "series": "XPS shifts: pairs of H in oxygen vacancies in amorphous In–Ga oxide (In:Ga = 1:5)", "cell": {"name": "cell 6, site 101", "atoms_with_no_defect": "In12 Ga60 O108", "side_Å": 13.13, "film's_density_g/cm³": 5.5}, "charge": "0", "hydrogen_is": "two H on metals", "metals_about_the_vacant_site_in_the_perfect_film": "InGa2", "atoms_within_4_Å_of_the_defect_or_described_below,_by_their_numbers_in_this_cell,_xyz_in_Å": "the vacant site: 0.13 0.05 -0.76; H 179: 0.00 0.00 0.00; H 180: -0.61 -0.14 -1.78; Ga 34: 0.70 0.62 1.21; Ga 24: 0.14 -1.51 -1.20; In 9: 0.62 0.75 -2.97; O 108: 1.73 -1.02 -2.03; Ga 71: -2.47 1.26 -2.24; O 144: -2.72 -0.45 -3.05; O 142: -1.28 -2.55 -1.73; O 145: -1.09 1.97 -3.22; O 132: 0.57 -2.55 0.25; O 162: 0.02 -0.92 -4.26; O 75: -2.39 1.38 -0.37; O 86: 1.30 -0.75 2.29; O 121: -0.21 1.77 2.21; O 136: 2.29 1.57 0.59; O 91: 0.87 2.61 -1.77; Ga 41: -2.99 -1.79 -1.78; O 130: -1.78 -1.55 2.05; Ga 51: -1.76 -1.35 -4.48; Ga 22: -0.83 -2.97 1.35; O 73: -3.72 -1.09 -0.29; Ga 58: 1.90 3.14 -0.38; Ga 26: 3.32 -1.69 -1.43; O 128: 3.41 -1.49 0.39; In 5: 2.17 -2.58 1.72; O 87: 2.32 0.88 -4.18; Ga 47: -0.51 3.71 -2.59", "atoms": [{"line": "O 1s of atom 75", "is": "the most changed O within 4 Å", "neighbours_(and_how_many_O_each_metal_has)": "Ga at 1.88 Å (4 O), Ga at 1.93 Å (5 O), Ga at 1.95 Å (5 O)", "from_the_defect_Å": 2.73, "in_the_perfect_film": "Ga at 1.87 Å (4 O), Ga at 1.91 Å (5 O), Ga at 1.92 Å (5 O)", "moved_from_there_Å": 0.07, "initial-state_shift_in_r²SCAN_eV": -0.57, "of_which_the_change_from_the_perfect_film_eV": 0.1, "shift_with_the_hole_eV": {"r²SCAN": -0.68, "LAK": -0.71, "HSE06": -0.71}}, {"line": "Ga 2p of atom 34", "is": "the nearest metal to an H on metal", "neighbours": "O at 1.78, 1.85 and 1.95 Å; H at 1.53 Å; nearest metal Ga at 3.17 Å", "from_the_defect_Å": 1.53, "in_the_perfect_film": "O at 1.78, 1.85, 1.87 and 1.95 Å; nearest metal Ga at 3.17 Å", "moved_from_there_Å": 0.29, "initial-state_shift_in_r²SCAN_eV": -0.65, "of_which_the_change_from_the_perfect_film_eV": -0.2, "shift_with_the_hole_eV": {"r²SCAN": -0.85, "LAK": -0.85, "HSE06": -0.9}}, {"line": "Ga 2p of atom 24", "is": "the nearest metal to an H on metal", "neighbours": "O at 1.84, 1.84 and 1.86 Å; H at 1.67 and 1.93 Å; nearest metal In at 2.91 Å", "from_the_defect_Å": 1.61, "in_the_perfect_film": "O at 1.81, 1.81, 1.84 and 1.86 Å; nearest metal In at 2.94 Å", "moved_from_there_Å": 0.31, "initial-state_shift_in_r²SCAN_eV": -0.17, "of_which_the_change_from_the_perfect_film_eV": 0.33, "shift_with_the_hole_eV": {"r²SCAN": -0.45, "LAK": -0.46, "HSE06": -0.46}}], "other_atoms_within_4_Å": {"columns": "the atom (and its neighbours), its distance from the defect in Å, its initial-state shift in r²SCAN, and the change in that from the perfect film, in eV", "rows": ["In 9 (5 O and 1 H, was 6 O) 1.93 -0.20 -0.06", "O 108 (InGa2) 2.31 -0.31 0.08", "Ga 71 (4 O) 2.36 -0.58 0.15", "O 144 (Ga3) 2.48 0.31 0.04", "O 142 (Ga3) 2.51 -0.52 -0.07", "O 145 (InGa2) 2.59 -0.74 0.01", "O 132 (InGa2) 2.62 -0.41 -0.06", "O 162 (In2Ga) 2.67 -0.48 -0.04", "O 86 (In2Ga) 2.74 -0.38 -0.08", "O 121 (Ga2) 2.84 -1.30 -0.01", "O 136 (Ga3) 2.84 0.24 -0.04", "O 91 (InGa2) 2.86 -0.25 0.08", "Ga 41 (4 O) 2.90 -0.19 0.02", "O 130 (InGa2) 3.13 -0.01 -0.09", "Ga 51 (5 O) 3.17 0.03 0.01", "Ga 22 (4 O) 3.37 -0.18 -0.06", "O 73 (InGa2) 3.58 -0.47 -0.01", "Ga 58 (4 O) 3.58 -0.03 0.01", "Ga 26 (4 O) 3.70 -0.25 0.04", "O 128 (InGa2) 3.74 0.01 -0.07", "In 5 (6 O) 3.79 0.11 -0.06", "O 87 (InGa2) 3.93 0.32 0.02", "Ga 47 (5 O) 3.93 -0.42 0.03"]}, "initial-state_shifts_in_r²SCAN_of_the_cell's_107_O": {"mean_change_from_the_perfect_film_of_the_15_within_4_Å_eV": -0.01, "greatest_eV": {"here": 0.77, "at_the_same_sites_in_the_perfect_film": 0.89}, "number_over_+0.8_eV": {"here": 0, "at_the_same_sites_in_the_perfect_film": 1}}, "mean_seconds_for_one_hole_on_16_vCPUs,_with_the_last_two_starting_from_r²SCAN's_orbitals": {"the start in PBEsol": 246, "r²SCAN": 342, "LAK": 407, "HSE06": 2321}, "run_times": ["r²SCAN ground state, with core levels and field gradients, in VASP, 2 runs (180 to 181 atoms): 538 to 748 s each on 16 vCPUs (Intel Xeon).", "single points with a core hole in r²SCAN, then LAK, then HSE06, in VASP, 3 runs (181 atoms): 2,691 to 3,706 s each on 16 vCPUs (AMD EPYC, Intel Xeon).", "LAK ground state, with core levels and field gradients, in VASP (181 atoms): 826 s on 16 vCPUs (Intel Xeon).", "HSE06 ground state, with core levels and field gradients, in VASP (181 atoms): 3,229 s on 16 vCPUs (Intel Xeon)."]}